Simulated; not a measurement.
{"material": "amorphous Si₆₃Al₃₇ oxynitride with 19% N", "nominal_atomic_percent": {"Al": 13.92, "N": 11.85, "O": 50.52, "Si": 23.71}, "how_its_cells_were_made": "The learned potential PET-MAD-S 1.6 cooled 6 melts of about 101 atoms (starting temperature 3600 to 4100 K) at 80 to 91 K/ps, with its pressure corrected to DFT's, to 45% of their starting temperature, and then to 300 K in a few ps. VASP, in r²SCAN+rVV10 without spin, then relaxed each glass's atoms and volume at 0 K. Springs kept the hot anions from pairing. So fast a quench leaves more disorder than a real glass has, and the composition may really crystallise or unmix.", "cell": "Number 6 of 6. One cell's values scatter about the glass's.", "atoms_in_the_cell": {"Al": 14, "N": 12, "O": 51, "Si": 24}, "structure": {"method": "A learned potential's quench, last relaxed in r²SCAN+rVV10 by our DFT code.", "cubic_cell_side_angstrom": 10.685, "positions_angstrom": {"Al": [[9.1, 3.98, 7.89], [0.56, 6.79, 2.86], [5.58, 5.2, 3.38], [4.96, 6.02, 6.42], [9.1, 3.81, 0.5], [5.04, 0.66, 5.71], [4.38, 2.37, 2.74], [2.18, 6.18, 5.99], [6.14, 5.41, 9.4], [5.87, 8.21, 2.05], [0.93, 4.89, 0.89], [7.93, 6.13, 1.72], [7.48, 7.02, 5.16], [6.96, 2.22, 7.69]], "N": [[7.72, 8.56, 1.52], [0.89, 7.3, 9.36], [7.97, 8.61, 4.28], [5.88, 3.4, 2.92], [5.88, 6.48, 7.96], [9.36, 5.84, 8.16], [3.51, 3.05, 8.76], [4.39, 8.73, 3.2], [0.39, 2.75, 4.26], [8.29, 4.46, 1.94], [7.74, 2.21, 0.8], [3.1, 8.06, 9.97]], "O": [[2.83, 3.11, 3.03], [4.46, 0.92, 4.03], [10.12, 5.32, 10.66], [9.75, 0.38, 4.49], [4.42, 4.37, 6.43], [9.4, 7.75, 10.4], [3.72, 7.01, 5.46], [4.09, 0.01, 10.05], [1.92, 4.77, 5.01], [6.67, 0.11, 5.64], [8.48, 2.19, 3.31], [5.44, 8.61, 0.4], [0.02, 0.84, 2.23], [2.29, 0.61, 8.09], [2.83, 6.15, 7.68], [2.37, 8.67, 7.49], [0.09, 3.13, 0.82], [4.87, 4.93, 10.44], [0.85, 4.96, 2.69], [1.87, 1.21, 0.25], [2.08, 10.26, 3.29], [9.39, 6.86, 2.68], [8.87, 6.1, 5.49], [10.28, 1.66, 6.67], [3.67, 10.36, 6.04], [8.85, 3.25, 9.47], [5.07, 9.05, 8.4], [1.92, 2.71, 6.61], [9.86, 0.97, 10.2], [1.25, 6.82, 1.22], [0.85, 2.61, 9.05], [1.89, 7.41, 3.82], [8.05, 3.16, 6.83], [3.96, 0.55, 1.85], [0.98, 10.22, 6.06], [4.0, 5.95, 3.11], [10.4, 9.0, 2.86], [1.29, 9.4, 0.89], [5.31, 1.95, 6.93], [6.1, 5.95, 5.01], [9.01, 9.93, 6.59], [6.96, 8.32, 6.5], [7.42, 8.59, 9.12], [10.45, 4.24, 6.63], [6.08, 3.71, 8.49], [0.59, 6.82, 6.28], [6.42, 6.56, 2.53], [7.45, 1.07, 8.87], [7.27, 6.38, 10.6], [2.33, 4.46, 0.07], [4.11, 2.53, 0.6]], "Si": [[1.6, 7.98, 0.11], [2.36, 10.16, 6.92], [3.52, 7.31, 3.81], [6.32, 8.08, 8.04], [0.79, 10.09, 2.3], [7.71, 9.59, 5.65], [4.71, 3.37, 7.61], [3.46, 1.04, 0.38], [4.44, 9.1, 9.92], [10.08, 6.54, 9.52], [1.61, 3.88, 3.71], [3.71, 3.85, 10.31], [2.35, 7.45, 8.51], [0.43, 2.89, 5.96], [8.34, 1.66, 10.07], [3.7, 10.31, 3.23], [0.47, 1.92, 10.48], [10.0, 5.94, 6.59], [8.84, 8.45, 2.83], [9.97, 1.65, 3.49], [10.21, 0.18, 6.02], [7.82, 8.0, 10.56], [7.45, 3.03, 2.27], [2.13, 2.23, 8.14]]}}, "density": {"method": "The volume that VASP's r²SCAN+rVV10 gave after the learned potential's quench.", "known_error": "It was 4% from the measured density (root mean square) in 45 oxide glasses and dense films.", "g_per_cm3": 2.77}, "thermal_conductivity": {"method": "Calculated by the harmonic theory of Allen and Feldman, in r²SCAN+rVV10 without spin, by our plane-wave PAW DFT code. That relaxed the cell's atoms again at its volume, to 0.003 eV/Å, and found its force constants by perturbation theory, at 500 eV and Γ. They were interpolated to 4×4×4 wavevectors, with the long-ranged forces of the Born charges. A mode's diffusivity sums its couplings to the others by the heat flux, and we gave that sum's delta function a Gaussian's standard deviation of 1.6 meV, which is four spacings of the lower half of the modes. The modes have Bose–Einstein statistics, and the structure is frozen at every temperature. Anharmonicity, the long free paths of sound waves, any electrons' heat and a film's interfaces are left out.", "known_error": "It usually reads low, and it failed its check on films. For about 55 bulk oxide glasses at room temperature, it gave a median 0.8 of the measured value, and 0.65 to 1.1 for eight in ten. About a quarter of those were measured as diffusivities, which we multiplied by our own heat capacities. For 19 oxide and nitride films the median was 0.8 too, but that range was 0.5 to 1.6, and it predicted the changes between one laboratory's films no better than assuming none. In–Zn and In–Ga–Zn oxides read 0.45 to 0.75, and no oxide of Hf or Zr could be checked. Other temperatures are nearly unchecked, and the cold values can be much lower still, as Si₃N₄'s was at 100 K.", "at_300_k_w_per_m_k": 1.14, "along_x_y_and_z_at_300_k_w_per_m_k": [1.27, 1.01, 1.13], "by_temperature_w_per_m_k": {"100 K": 0.483, "150 K": 0.727, "200 K": 0.907, "250 K": 1.04, "300 K": 1.14, "400 K": 1.27, "500 K": 1.35, "600 K": 1.4}}, "dielectric_response": {"method": "Perturbation theory in r²SCAN+rVV10 by our DFT code, on a shifted 2×2×2 mesh, with the ions' part from the harmonic modes at Γ. One soft mode can dominate that part in a cell.", "known_error": "These weren't themselves checked against measurements. In 356 oxide cells both constants were a median 2% above those of a method in VASP, whose static constant erred by about 25% against measured oxides. That one was 1.6 to 1.8 times too high for five of nine films with much La or Zr, and only 0.4 to 0.6 of the four highest measured constants, those of Nb₂O₅, SrTa₂O₆, LaLuO₃ and a bismuth borate.", "electronic_dielectric_constant": 2.77, "static_dielectric_constant": 6.7, "mean_born_charges_e": {"Al": 2.75, "N": -2.08, "O": -1.79, "Si": 3.23}}, "run_times": ["r²SCAN+rVV10 relaxation, perturbation theory with a field and Allen–Feldman sums in our DFT code (101 atoms): 399 s on 16 vCPUs (AMD EPYC)."]}